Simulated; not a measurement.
{"formula": "FePd2Se2", "space_group": "Ibam", "property": "band gap", "method": {"name": "HSE06, without phonons or spin–orbit coupling", "program": "dft", "known_error": "In our tests HSE06 left no gap in two magnets that are measured to have one of about 1 eV or more."}, "notes": ["The calculation keeps the crystal's symmetry, so it could miss a gap that needs orbitals or charges to order, or atoms to pair.", "The remaining notes are on the crystal's structure and ground state.", "r²SCAN can give a metal moments that are too large, or that the real one lacks, and can choose the wrong order."], "caution": "The crystal's structure or ground state is in some doubt; see the notes after the results.", "values": {"band_gap_eV": 0.0}, "structure": {"cell": {"a": 6.147, "b": 10.888, "c": 4.985}, "sites": [["Fe", "4a", 0, 0, 0.25], ["Pd", "8j", 0.1249, 0.3907, 0], ["Se", "8j", 0.2185, 0.1453, 0]], "relaxed_in": "r²SCAN", "starting_structure": "a calculated one from the Materials Project"}, "ground_state": {"method": "r²SCAN", "program": "dft", "energy_above_hull_meV_per_atom": 90, "band_gap_eV": 0.0, "magnetic_order": "antiferromagnetic"}, "notes_on_the_results": {"notes": ["The remaining notes are on the crystal's structure and ground state.", "In its magnetic order, a distortion strains the crystal by up to 0.5% and shifts atoms by up to 0.06 Å, which is averaged out in the structure that is given."]}, "run_times": {"this_property": ["HSE06 single point with band energies, 2 runs (20 atoms, 48 k-points, bands at 10 k-points, spin-polarised): 14 to 19 min each on 32 vCPUs (AMD EPYC).", "PBEsol+U single point, 8 runs (20 atoms, 8 k-points, spin-polarised): 9 to 22 s each on 4 vCPUs (AMD EPYC), summing to 2.0 min.", "PBEsol+U search for the lowest filling of the orbitals (20 atoms, 8 k-points, spin-polarised, light settings): 77 s on 4 vCPUs (AMD EPYC).", "Together these used 18 vCPU-hours."]}}